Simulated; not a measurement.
{"formula": "TiV", "space_group": "P4/nmm", "property": "electric field gradients and quadrupole couplings", "method": {"name": "r²SCAN", "program": "dft", "known_error": "In our tests on 74 crystals, none a known magnet or with a U, 83 quadrupole couplings lay typically 10% from the measured ones, but small ones can be far off, and in four salts with nearly degenerate d orbitals Fe's Mössbauer splittings were mostly 1.6 to 3 times too large."}, "notes": ["The gradients are for atoms at rest. Vzz is the tensor's principal value of largest size. A coupling is the size of eQVzz/h, for the isotope's tabulated quadrupole moment Q (Stone, IAEA, INDC(NDS)-0833, 2021).", "The gradients are those of the magnetic state, whose order, uneven filling of the orbitals or slight distortion can give a site a gradient or an asymmetry that the structure's symmetry forbids. Where it makes a site's atoms differ, the largest is given. An NQR line leaves out the hyperfine field of that order, which would split it.", "The remaining notes are on the crystal's structure and ground state.", "r²SCAN can give a metal moments that are too large, or that the real one lacks, and can choose the wrong order.", "r²SCAN's large moments on V made several metals' volumes over 5% too large in our tests."], "caution": "Some of these results are doubtful; see the notes after them.", "values": {"sites": {"Ti": {"Vzz_1e21_V_per_m2": 1.59, "asymmetry": 0.73, "isotope": "49Ti", "quadrupole_coupling_size_MHz": 9.52, "highest_NQR_line_MHz": 1.92}, "V": {"Vzz_1e21_V_per_m2": 0.7, "asymmetry": 0.71, "Vzz_axis": "along c", "isotope": "51V", "quadrupole_coupling_size_MHz": 0.883, "highest_NQR_line_MHz": 0.179}}}, "structure": {"origin_choice": 2, "cell": {"a": 3.121, "c": 6.507}, "sites": [["Ti", "2c", 0.25, 0.25, 0.1399], ["V", "2c", 0.25, 0.25, 0.6137]], "relaxed_in": "r²SCAN", "starting_structure": "a calculated one from the Alexandria database"}, "ground_state": {"method": "r²SCAN", "program": "dft", "energy_above_hull_meV_per_atom": 44, "magnetic_order": "antiferromagnetic"}, "notes_on_the_results": {"notes": ["By Löwdin's projections, V's d orbitals hold 3.96 electrons, and dxy + dx²−y² − (dxz + dyz)/2 − dz² is 0.00, with z along the axis of Vzz. These counts move charge from anions to cations, so they compare only between sites with like neighbours, and to about 0.03 electron. A positive imbalance makes Vzz more positive, but uneven p orbitals, which aren't counted, often outweigh it.", "At Ti, a coarser mesh of k-points may change the gradient by up to a quarter, or by 0.04 × 10²¹ V/m² where it is small.", "The remaining notes are on the crystal's structure and ground state.", "In its magnetic order, a distortion strains the crystal by up to 1.9%, which is averaged out in the structure that is given."]}, "run_times": {"this_property": ["r²SCAN single point with electric field gradients, 2 runs (8 atoms, spin-polarised): 46 s (1,400 k-points) and 83 s (3,042 k-points) on 16 vCPUs (AMD EPYC).", "r²SCAN single point (8 atoms, 2,048 k-points, spin-polarised): 1.7 min on 16 vCPUs (AMD EPYC).", "Together these used 62 vCPU-minutes."]}}